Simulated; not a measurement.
{"material": "amorphous SiO₂/largely crystalline HfO₂ with an oxide layer of 75% Pa and 25% Eu", "family": "dipole layers between amorphous silica and largely crystalline hafnia", "design": {"dopant": "Pa", "codopant": "Eu", "share": 25}, "added_cations_1e14_per_cm2": {"Eu": 1.81, "Pa": 5.44}, "method": "Learned potentials made this structure. NEP89 quenched the two films, and PET-MAD relaxed them, and then, with every mass set to 25 u, melted the middle of the stack at 5000 K, held it at 3200 K for 4.5 ps, cooled it to 1400 K in 9 ps and then to 100 K, and relaxed it. r²SCAN in VASP at 420 eV (PAW, Γ point, dipole correction) then relaxed it for up to 12 steps, towards 0.12 eV/Å. Atoms tagged 0 stayed where the potentials put them, and those tagged 2 moved as one body. A threshold shift is the vacuum step of a blank, which is the same stack with a layer of HfO₂, less this stack's. The learned potential is poor for open 4f shells, so it melted Y in place of Eu, and only the DFT relaxation tells the two apart. There Eu is trivalent, with its 4f electrons held in the core, so their levels are left out of the gap. Our DFT code has no PAW file of Eu, Gd or Yb with 4f in the core, so VASP calculated these cells. The undoped ones are our DFT code's.", "check_against_measurements": "This method missed its check: for six elements, differences between mean shifts were 0.32 V off, where 0.25 was allowed and predicting no change gives 0.44. That supports a large change's direction, and not its size. The other quantities are unchecked. No measured shift was compared for Eu. No measured shift was compared for Pa.", "limits": "There is no silicon channel, gate metal or fixed charge, and the layer was put at the interface by hand. The potentials have no explicit long-range electrostatics. PET-MAD's energies favour large dipoles more than r²SCAN's do, so it probably exaggerates differences between layers. The slab's free faces can set its gap. The melt's height is fixed by an assumed volume for each oxide, which the added thickness mostly repeats.", "note": "This is one small glass. Its step scatters from glass to glass by 0.6 to 1.2 V, depending on the layer, so only the mean of many is a prediction. A state's shares are of its weight inside VASP's PAW spheres, and another division would give other shares.", "zero_of_the_shifts": "The blank only adds HfO₂ to HfO₂, which should shift nothing, yet its vacuum step lies 0.26 ± 0.05 V from that of the stack with no layer, for an unknown cause. So the zero of these shifts is unsure by about that much, and those from the blank were mostly more negative than the measured ones.", "threshold_shift_of_all_cells_V": {"mean": -0.34, "standard_error": 0.055, "cells": 128, "mean_from_the_stack_with_no_layer": -0.075}, "r2SCAN": {"vacuum_step_hafnia_less_silica_eV": -1.054, "slab_gap_eV": 2.777, "highest_filled_state_shares": {"O": 0.94, "Si": 0.0, "Hf": 0.05, "Eu": 0.0, "Pa": 0.01}, "lowest_empty_state_shares": {"O": 0.02, "Si": 0.0, "Hf": 0.02, "Eu": 0.0, "Pa": 0.96}, "threshold_shift_V": -0.048, "largest_force_left_eV_per_angstrom": 0.104, "dopants": {"Eu": {"effective_coordination_number": 5.43, "oxygen_bond_angstrom": 2.304, "share_of_its_oxygens_on_Si": 0.42, "share_of_its_oxygens_on_Hf": 0.33}, "Pa": {"effective_coordination_number": 5.98, "oxygen_bond_angstrom": 2.205, "share_of_its_oxygens_on_Si": 0.25, "share_of_its_oxygens_on_Hf": 0.61}}, "Si_O_Si_bridges": 42, "oxygens_on_one_Si": 12, "O_O_bonds": 0}, "structure_from_the_learned_potentials": {"cell_angstrom": [10.5, 10.5, 29.0], "elements": "O Si O Si O O Si Si O Si O Si O O O O Si O O O O Si Si O O O Si O O O O O Si O O O O Si O O O O Si O O Si Si Si O O O Si O O Si O O O O O O Si Si O O O O O Si Si Si Si O O O O O Hf O Hf O Hf O O O O Hf O O O Hf O O O Hf Hf O O O O O Hf O O O Hf O O O O O Hf Hf Hf Hf Hf Hf O O Hf O O O O Hf Hf O Hf O O Hf O Hf O O O O Hf Hf Hf O O O O O Eu O O O O Pa Pa O Pa O Eu O O O O O O Pa Pa O Pa O O O O", "tags": "11000111100000111010100001100110101010001001010000001100100111111111110012121112111122121221121111122122122212211212212221221212222211112212121111111111111111111111111111", "positions_angstrom": [[8.982, 7.985, 19.481], [4.009, 0.704, 14.618], [5.775, 4.204, 5.429], [0.482, 7.724, 6.072], [7.397, 4.171, 7.439], [2.865, 3.557, 9.804], [6.744, 1.115, 10.495], [4.042, 0.309, 11.693], [7.37, 3.386, 13.623], [7.151, 4.893, 5.992], [1.87, 5.605, 8.307], [2.647, 4.184, 8.318], [4.549, 8.046, 6.33], [10.038, 4.964, 7.303], [6.846, 2.383, 9.501], [7.41, 5.215, 9.964], [6.524, 6.55, 9.67], [0.224, 9.252, 5.528], [7.718, 7.667, 9.519], [6.677, 8.81, 7.443], [5.386, 1.127, 11.34], [1.114, 0.074, 5.98], [10.056, 5.0, 5.672], [2.691, 8.866, 8.233], [0.391, 0.531, 7.348], [9.327, 3.482, 10.735], [3.064, 4.011, 11.359], [0.072, 7.45, 7.648], [1.223, 1.496, 5.199], [10.051, 5.804, 9.787], [1.102, 9.627, 12.847], [8.544, 4.627, 5.168], [2.502, 9.076, 9.831], [0.797, 4.043, 5.192], [0.074, 1.382, 11.983], [3.434, 2.932, 5.483], [6.868, 10.199, 9.742], [5.918, 7.465, 6.961], [4.088, 4.281, 7.582], [10.306, 6.548, 5.19], [3.339, 5.601, 11.272], [8.363, 1.619, 7.534], [0.286, 5.98, 8.328], [8.685, 5.442, 12.228], [2.669, 10.062, 6.034], [8.546, 4.554, 13.635], [9.507, 0.617, 8.156], [7.537, 9.067, 8.788], [5.611, 6.534, 8.253], [2.092, 7.518, 6.02], [8.942, 9.605, 8.261], [4.738, 3.371, 6.386], [7.986, 1.331, 11.576], [9.748, 1.216, 9.606], [7.131, 2.637, 7.923], [1.788, 3.089, 7.445], [1.773, 3.776, 12.277], [5.706, 2.26, 7.156], [6.842, 6.506, 6.024], [7.282, 10.105, 15.847], [3.886, 9.626, 10.579], [9.438, 1.918, 10.994], [2.597, 6.882, 11.886], [5.734, 7.052, 10.982], [4.377, 3.446, 12.17], [2.13, 7.698, 10.569], [3.629, 7.654, 12.885], [1.325, 10.124, 10.224], [1.243, 0.27, 11.753], [8.882, 5.036, 10.655], [1.808, 2.898, 5.808], [3.081, 8.616, 6.668], [9.004, 0.103, 20.156], [1.957, 9.131, 23.828], [5.355, 5.384, 20.073], [5.457, 9.128, 23.824], [4.33, 7.927, 17.608], [0.399, 7.251, 19.67], [9.501, 8.088, 16.014], [3.708, 2.731, 23.39], [1.506, 3.748, 16.35], [3.642, 1.302, 19.621], [2.715, 1.649, 14.698], [6.969, 10.495, 18.278], [3.71, 4.201, 21.999], [7.209, 4.199, 22.008], [9.367, 6.013, 16.293], [1.966, 6.688, 23.773], [1.898, 0.449, 20.206], [0.207, 4.204, 22.012], [7.207, 2.726, 23.395], [5.584, 5.826, 13.698], [9.318, 4.12, 16.994], [8.957, 6.687, 23.78], [3.909, 6.975, 19.666], [8.669, 4.075, 18.829], [8.911, 2.543, 20.038], [9.687, 1.042, 17.711], [1.966, 5.623, 20.113], [1.961, 3.879, 23.82], [7.211, 1.474, 21.809], [5.701, 9.422, 17.044], [3.716, 6.729, 21.814], [0.2, 1.478, 21.814], [7.115, 9.388, 13.004], [5.46, 5.318, 22.296], [0.205, 9.449, 22.014], [7.21, 6.727, 21.818], [8.165, 5.647, 14.767], [3.706, 9.449, 22.008], [8.955, 3.878, 23.828], [1.286, 4.715, 13.962], [1.782, 4.529, 18.278], [3.709, 7.98, 23.401], [0.108, 1.358, 19.573], [0.207, 7.982, 23.408], [8.957, 5.319, 22.304], [5.56, 8.002, 19.956], [5.459, 1.435, 23.76], [7.208, 7.979, 23.404], [3.706, 1.474, 21.808], [6.793, 2.937, 18.668], [7.21, 9.446, 22.01], [5.459, 6.685, 23.774], [7.249, 7.0, 19.597], [0.206, 2.731, 23.398], [5.441, 0.736, 20.291], [5.458, 0.063, 22.291], [0.209, 6.73, 21.822], [8.955, 9.13, 23.832], [1.956, 0.066, 22.297], [5.455, 3.877, 23.821], [5.376, 4.318, 18.315], [8.96, 5.527, 20.181], [7.202, 5.471, 18.225], [7.146, 8.02, 17.65], [1.956, 1.439, 23.765], [8.956, 0.066, 22.298], [7.32, 1.27, 19.746], [1.96, 5.32, 22.298], [3.234, 4.949, 14.592], [8.954, 1.436, 23.771], [1.801, 1.16, 17.802], [0.587, 3.267, 19.142], [5.355, 4.557, 16.248], [7.577, 0.834, 14.083], [4.102, 10.189, 15.857], [9.57, 1.189, 14.877], [0.413, 6.092, 15.169], [9.97, 3.834, 13.941], [0.669, 1.757, 15.964], [8.822, 9.486, 17.484], [2.662, 1.125, 11.766], [5.761, 7.934, 12.97], [0.393, 6.079, 18.035], [0.731, 8.243, 14.455], [4.146, 10.38, 18.308], [5.398, 1.643, 14.578], [4.275, 10.274, 13.232], [2.42, 7.768, 15.818], [0.378, 9.034, 18.344], [1.044, 10.049, 15.842], [4.116, 6.537, 15.869], [2.328, 9.469, 17.49], [1.349, 6.498, 12.866], [5.196, 3.828, 14.076], [3.725, 3.13, 18.815], [3.615, 5.597, 17.975], [5.508, 8.034, 15.214], [2.285, 8.138, 19.507]]}, "structure_after_r2SCAN": {"cell_angstrom": [10.5, 10.5, 29.0], "elements": "O Si O Si O O Si Si O Si O Si O O O O Si O O O O Si Si O O O Si O O O O O Si O O O O Si O O O O Si O O Si Si Si O O O Si O O Si O O O O O O Si Si O O O O O Si Si Si Si O O O O O Hf O Hf O Hf O O O O Hf O O O Hf O O O Hf Hf O O O O O Hf O O O Hf O O O O O Hf Hf Hf Hf Hf Hf O O Hf O O O O Hf Hf O Hf O O Hf O Hf O O O O Hf Hf Hf O O O O O Eu O O O O Pa Pa O Pa O Eu O O O O O O Pa Pa O Pa O O O O", "tags": "11000111100000111010100001100110101010001001010000001100100111111111110012121112111122121221121111122122122212211212212221221212222211112212121111111111111111111111111111", "positions_angstrom": [[8.813, 8.107, 19.238], [3.801, 0.835, 14.536], [5.775, 4.204, 5.429], [0.482, 7.724, 6.072], [7.397, 4.171, 7.439], [2.812, 3.574, 9.813], [6.764, 1.135, 10.459], [4.036, 0.413, 11.629], [7.322, 3.357, 13.438], [7.151, 4.893, 5.992], [1.87, 5.605, 8.307], [2.647, 4.184, 8.318], [4.549, 8.046, 6.33], [10.038, 4.964, 7.303], [6.838, 2.419, 9.493], [7.402, 5.236, 9.985], [6.504, 6.556, 9.668], [0.224, 9.252, 5.528], [7.7, 7.676, 9.537], [6.677, 8.81, 7.443], [5.42, 1.178, 11.325], [1.114, 0.074, 5.98], [10.056, 5.0, 5.672], [2.691, 8.866, 8.233], [0.391, 0.531, 7.348], [9.313, 3.491, 10.641], [2.953, 4.063, 11.365], [0.072, 7.45, 7.648], [1.223, 1.496, 5.199], [10.052, 5.83, 9.781], [1.169, 9.707, 12.747], [8.544, 4.627, 5.168], [2.497, 9.131, 9.814], [0.797, 4.043, 5.192], [0.101, 1.464, 11.942], [3.434, 2.932, 5.483], [6.845, 10.224, 9.696], [5.918, 7.465, 6.961], [4.088, 4.281, 7.582], [10.306, 6.548, 5.19], [3.229, 5.655, 11.244], [8.363, 1.619, 7.534], [0.286, 5.98, 8.328], [8.765, 5.406, 12.212], [2.669, 10.062, 6.034], [8.537, 4.477, 13.57], [9.507, 0.617, 8.156], [7.537, 9.067, 8.788], [5.611, 6.534, 8.253], [2.092, 7.518, 6.02], [8.942, 9.605, 8.261], [4.738, 3.371, 6.386], [8.009, 1.335, 11.519], [9.759, 1.209, 9.594], [7.131, 2.637, 7.923], [1.788, 3.089, 7.445], [1.662, 3.871, 12.292], [5.706, 2.26, 7.156], [6.842, 6.506, 6.024], [7.071, 10.196, 15.742], [3.889, 9.682, 10.566], [9.449, 1.944, 10.957], [2.5, 6.932, 11.879], [5.665, 7.064, 10.939], [4.286, 3.507, 12.148], [2.084, 7.78, 10.569], [3.533, 7.711, 12.892], [1.35, 10.226, 10.149], [1.268, 0.368, 11.677], [8.893, 5.045, 10.627], [1.808, 2.898, 5.808], [3.081, 8.616, 6.668], [8.897, 0.236, 19.909], [1.86, 9.281, 23.575], [5.311, 5.54, 19.798], [5.36, 9.279, 23.571], [4.124, 8.069, 17.43], [0.217, 7.342, 19.456], [9.235, 8.137, 15.908], [3.611, 2.882, 23.137], [1.445, 3.946, 16.084], [3.549, 1.462, 19.409], [2.414, 1.644, 14.566], [6.843, 10.6, 18.128], [3.613, 4.351, 21.746], [7.112, 4.35, 21.755], [9.101, 6.072, 16.193], [1.869, 6.838, 23.52], [1.814, 0.564, 19.961], [0.11, 4.354, 21.758], [7.11, 2.877, 23.142], [5.558, 5.986, 13.595], [9.25, 4.136, 16.796], [8.86, 6.837, 23.526], [3.766, 7.092, 19.435], [8.629, 4.184, 18.636], [8.841, 2.67, 19.843], [9.532, 1.174, 17.524], [1.859, 5.729, 19.864], [1.864, 4.03, 23.567], [7.114, 1.625, 21.556], [5.531, 9.552, 16.942], [3.618, 6.88, 21.561], [0.102, 1.628, 21.56], [7.081, 9.412, 12.831], [5.363, 5.469, 22.043], [0.108, 9.6, 21.761], [7.113, 6.878, 21.564], [7.986, 5.516, 14.685], [3.609, 9.599, 21.754], [8.858, 4.029, 23.575], [1.21, 4.79, 14.012], [1.66, 4.663, 18.031], [3.612, 8.131, 23.148], [0.014, 1.468, 19.355], [0.11, 8.133, 23.155], [8.86, 5.47, 22.051], [5.408, 8.125, 19.716], [5.361, 1.586, 23.507], [7.11, 8.13, 23.151], [3.609, 1.625, 21.555], [6.734, 3.096, 18.453], [7.112, 9.597, 21.757], [5.362, 6.835, 23.521], [7.087, 7.109, 19.365], [0.109, 2.882, 23.145], [5.346, 0.935, 20.056], [5.361, 0.213, 22.038], [0.112, 6.88, 21.569], [8.858, 9.281, 23.579], [1.859, 0.217, 22.044], [5.358, 4.028, 23.568], [5.302, 4.434, 18.087], [8.906, 5.679, 19.951], [7.212, 5.603, 17.945], [6.944, 8.151, 17.505], [1.858, 1.59, 23.512], [8.858, 0.217, 22.045], [7.224, 1.435, 19.523], [1.863, 5.47, 22.045], [3.222, 5.106, 14.417], [8.856, 1.587, 23.518], [1.645, 1.266, 17.591], [0.504, 3.361, 18.862], [5.25, 4.749, 16.073], [7.358, 0.899, 13.941], [3.896, 10.278, 15.74], [9.374, 1.138, 14.736], [0.106, 6.144, 15.0], [9.942, 3.747, 13.944], [0.433, 1.852, 15.803], [8.665, 9.583, 17.371], [2.676, 1.25, 11.664], [5.633, 8.063, 12.861], [0.209, 6.153, 17.833], [0.5, 8.342, 14.343], [4.011, 10.511, 18.151], [5.12, 1.864, 14.568], [4.242, 10.402, 13.18], [2.18, 7.839, 15.769], [0.212, 9.156, 18.212], [0.838, 10.156, 15.76], [3.952, 6.709, 15.708], [2.158, 9.589, 17.371], [1.257, 6.563, 12.85], [5.21, 4.008, 13.965], [3.686, 3.254, 18.55], [3.509, 5.722, 17.756], [5.355, 8.165, 15.076], [2.131, 8.22, 19.278]]}, "run_times": ["melt and quench of 2 cells with the learned potential PET-MAD, 64 runs (170 atoms): 2,748 to 5,863 s each on 4 vCPUs (AMD EPYC, Intel Xeon).", "r²SCAN relaxation in VASP, 128 runs (170 atoms): 1,240 to 6,112 s each on 16 vCPUs (AMD EPYC, Intel Xeon).", "HSE06 single point in VASP, 4 runs (170 atoms): 1,778 to 3,280 s each on 16 vCPUs (AMD EPYC)."]}